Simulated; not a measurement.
{"reaction": "Nb(OEt)5 → Nb(OH)(OEt)4 + C2H4", "what": "Loss of an alkene from OEt in pentaethoxoniobium, in the gas", "ligands": {"OEt": "ethoxo", "OH": "hydroxo"}, "about": "Each species is calculated as one uncharged molecule in vacuum, in its lowest form found, whatever its form in a real solid, liquid or vapour. Molecules are chosen to fill series, and some have never been made.", "series": ["Loss of an alkene from OEt in M(OEt)5, in the gas", "Loss of an alkene from X in NbX5, in the gas"], "method": {"program": "The DFT code, in Gaussian basis sets, with all electrons and scalar relativity (X2C).", "structures": "Shapes, conformers and spins were searched with the learned potential OrbMol-v2. The lowest few of each spin were then relaxed in PBE0-D3(BJ), which also gave the harmonic vibrations. That used x2c-TZVPPall on C and H, and the energies' basis on other atoms.", "energies": "Single points on those structures, each with a search for lower electronic states, in x2c-TZVPPall (quadruple zeta from K on) with added diffuse functions, and with no counterpoise correction. Open shells are unrestricted, and so is a singlet where that lowers it. Each species has the spin that is lowest in ωB97M-V, which is the main method. ωB97M(2) is a double hybrid.", "CCSD(T)": "On restricted Hartree–Fock orbitals, in x2c-TZVPPall, plus MP2's change on going to x2c-QZVPPall with added diffuse functions. Hf to Hg instead have cc-pwCVTZ-PP and cc-pwCVQZ-PP, with core potentials. The valence is correlated, with any shells just under it, and the rest is frozen. It isn't extrapolated to a complete basis.", "thermal_terms": "An ideal gas at 1 bar, of rigid rotors with PBE0-D3(BJ)'s unscaled harmonic vibrations. The entropy of modes under about 100 cm⁻¹ is damped by Grimme's formula. Only one conformer counts, so entropies and free energies of floppy molecules are rough. All the methods share these terms, and the spin–orbit shift.", "charges_and_bond_orders": "Intrinsic charges and spin populations come from the DFT code's own form of intrinsic atomic orbitals, and bond orders are Wiberg–Mayer indices in similar orbitals.", "spin_orbit_coupling": "Its shift is that of self-consistent two-component PBE0, in a triple-zeta basis with spin–orbit core potentials on heavy atoms. A light degenerate radical has its first-order lowering instead, and a free F, Cl or Br atom has its hydride's shift plus that lowering (an atom's from the DFT code's built-in PBE atom)."}, "check_against_measurements": "This kind of step is unchecked, as the check had no such case. On 16 measured enthalpies of reductive elimination (of H2, CH4, SiH4 or a halogen, mostly from groups 13 and 14), ωB97M-V is off by a mean of 11 kJ/mol (3.7%), and passes the marks that were set beforehand.", "check_of_the_search": "Of 139 random reactions that were searched again, with 2.5 times the effort and other random starts, 0 of 263 species and 2 of 32 saddles came out over 4 kJ/mol lower. The largest fall in a barrier was 41 kJ/mol (13%). The reaction enthalpies moved by a mean of 0.1 kJ/mol (0.04%). That leaves out 1 whose repeat hadn't ended.", "products_less_reactants": {"enthalpy_at_298_K_kJ_per_mol": {"ωB97M-V": 61.7, "PBE0-D3(BJ)": 73.0, "r²SCAN-D4": 66.3, "ωB97M(2)": 64.2, "CCSD(T)": 59.5}, "agreement": "The 5 values agree on its sign. They span 14 kJ/mol, or 22% of ωB97M-V's.", "its_parts_kJ_per_mol": {"ωB97M-V electronic energy": 73.3, "spin–orbit shift": 0.0, "PBE0-D3(BJ) zero-point energy": -14.0, "heating to 298 K": 2.4}, "PBE0-D3(BJ)_entropy_at_298_K_J_per_mol_K": 165, "ωB97M-V_Gibbs_energy_at_1_bar_kJ_per_mol": {"298 K": 12, "500 K": -23, "700 K": -59}, "D3(BJ)_dispersion's_part_of_PBE0's_value_kJ_per_mol": 13.4}, "barrier": {"path": "One step, in the reactant's spin, in which a hydrogen moves from the alkyl group's second carbon to the ligand's donor atom, whose bond to that group breaks. No other mechanism was searched, and one may be faster.", "search": "It's the lowest found in 48 tries with the learned potential OrbMol-v2, refined in PBE0-D3(BJ). It was followed downhill to both sides in PBE0-D3(BJ) too.", "check_against_measurements": "This kind of step is unchecked, as the check had no such case. A check on 9 measured activation energies (of β-hydride elimination from alkyls of B, Al and Ga, and of the decay of SiH4, Si2H6 and GeH4) missed its marks, as only 5 gave a saddle in PBE0. With ωB97M-V added for such saddles, 9 of the same cases give one, and ωB97M-V is off by a mean of 10 kJ/mol (6.3%), and most on Si2H6, whose saddle lies under its products. Its changes between like molecules are 83% off, and too few are clear for a verdict.", "from_the_separate_reactants_to_the_saddle_without_tunnelling": {"enthalpy_at_298_K_kJ_per_mol": {"ωB97M-V": 258.0, "PBE0-D3(BJ)": 257.6, "r²SCAN-D4": 243.3, "ωB97M(2)": 254.9, "CCSD(T)": 259.1}, "agreement": "The 5 values agree on its sign. They span 16 kJ/mol, or 6% of ωB97M-V's.", "its_parts_kJ_per_mol": {"ωB97M-V electronic energy": 278.7, "spin–orbit shift": 0.0, "PBE0-D3(BJ) zero-point energy": -21.4, "heating to 298 K": 0.7}, "PBE0-D3(BJ)_entropy_at_298_K_J_per_mol_K": 11, "ωB97M-V_Gibbs_energy_at_1_bar_kJ_per_mol": {"298 K": 255, "500 K": 252, "700 K": 250}, "D3(BJ)_dispersion's_part_of_PBE0's_value_kJ_per_mol": -0.2}, "saddle_in_PBE0-D3(BJ)": {"imaginary_wavenumber_cm⁻¹": 1494, "breaking": [{"bond": "C–H", "length_Å": 1.27, "order": 0.47}, {"bond": "O–C", "length_Å": 2.108, "order": 0.29}], "forming": [{"bond": "O–H", "length_Å": 1.458, "order": 0.23}], "moving_hydrogen's_intrinsic_charge_e": 0.35, "centre's_intrinsic_charge_e": 1.77, "atoms_Å": "Nb 0.000 0.000 0.000; C -1.057 -2.325 -2.998; C -1.818 -1.530 -1.959; O -1.072 -1.398 -0.784; H -1.657 -2.451 -3.902; H -0.131 -1.813 -3.267; H -0.800 -3.313 -2.612; H -2.063 -0.538 -2.359; H -2.762 -2.034 -1.718; C 0.732 -3.261 2.604; C -0.314 -2.303 2.080; O 0.285 -1.221 1.438; H 1.389 -2.762 3.318; H 1.344 -3.640 1.783; H 0.258 -4.109 3.103; H -0.939 -1.942 2.908; H -0.977 -2.810 1.367; C 1.245 1.898 3.045; C -0.157 1.450 2.692; O -0.340 1.397 1.305; H 1.977 1.184 2.663; H 1.455 2.879 2.612; H 1.368 1.969 4.129; H -0.893 2.148 3.109; H -0.347 0.465 3.135; C 2.180 1.997 -2.508; C 2.189 2.204 -1.133; O 1.673 0.201 -0.723; H 1.869 0.875 -2.002; H 1.324 2.333 -3.078; H 3.120 1.860 -3.028; H 3.091 2.090 -0.548; H 1.314 2.583 -0.618; C -1.905 3.094 -2.319; C -1.974 2.070 -1.207; O -0.854 1.242 -1.227; H -2.787 3.739 -2.307; H -1.022 3.726 -2.206; H -1.852 2.602 -3.293; H -2.889 1.471 -1.314; H -2.030 2.570 -0.230"}}, "rates": {"method": "Transition-state theory for this one path, with no tunnelling or recrossing. It's capped where the step or its reverse would outrun the collisions of hard spheres 5 Å across. It's the forward rate alone, in the high-pressure limit, so a small molecule at a reactor's pressure can be far slower, and a surface far faster. The rates aren't checked against measurements, and an error of 10 kJ/mol changes one 8-fold at 300 °C. The methods share their entropies, whose error can be tenfold too, and isn't in the spread.", "200 °C": {"log10_of_the_rate_per_s": {"ωB97M-V": -14.9, "PBE0-D3(BJ)": -14.9, "r²SCAN-D4": -13.3, "ωB97M(2)": -14.6, "CCSD(T)": -15.0}, "spread_across_methods_in_powers_of_ten": 1.7, "in_ωB97M-V": {"set_by": "the saddle", "ΔH_kJ_per_mol": 259, "log10_of_the_prefactor_of_exp(−ΔH/RT)_per_s": 13.7}}, "300 °C": {"log10_of_the_rate_per_s": {"ωB97M-V": -9.9, "PBE0-D3(BJ)": -9.8, "r²SCAN-D4": -8.5, "ωB97M(2)": -9.6, "CCSD(T)": -9.9}, "spread_across_methods_in_powers_of_ten": 1.4, "in_ωB97M-V": {"set_by": "the saddle", "ΔH_kJ_per_mol": 259, "log10_of_the_prefactor_of_exp(−ΔH/RT)_per_s": 13.8}}, "400 °C": {"log10_of_the_rate_per_s": {"ωB97M-V": -6.3, "PBE0-D3(BJ)": -6.2, "r²SCAN-D4": -5.1, "ωB97M(2)": -6.0, "CCSD(T)": -6.4}, "spread_across_methods_in_powers_of_ten": 1.2, "in_ωB97M-V": {"set_by": "the saddle", "ΔH_kJ_per_mol": 260, "log10_of_the_prefactor_of_exp(−ΔH/RT)_per_s": 13.9}}}, "species": [{"species": "Nb(OEt)5", "name": "pentaethoxoniobium", "formula": "C10H25NbO5", "spin": "singlet", "starts_relaxed": {"by the learned potential": 56, "by DFT, until clearly higher": 2}, "in_PBE0-D3(BJ)": {"bonds_to_the_centre": [{"ligand": "OEt", "count": 3, "distances_Å": {"Nb–O": 1.913}, "bond_order": 0.89, "relaxed_force_constant_N_per_m": 302, "ligand's_intrinsic_charge_e": -0.38}, {"ligand": "OEt", "count": 2, "distances_Å": {"Nb–O": 1.888}, "bond_order": 0.94, "relaxed_force_constant_N_per_m": 356, "ligand's_intrinsic_charge_e": -0.35}], "angles_degrees": {"O–Nb–O": [85, 86, 89, 90, 93, 97, 119, 122, 171]}, "centre's_charge_e": {"intrinsic": 1.8, "Bader": 2.86}, "dipole_moment_D": 1.21, "highest_filled_level_eV": -7.56, "orbital_gap_eV": 6.63, "zero_point_energy_kJ_per_mol": 923.7, "entropy_at_298_K_J_per_mol_K": 681, "strongest_harmonic_infrared_bands_[cm⁻¹,km/mol]": [[596, 420], [1103, 307], [1138, 629], [1165, 757], [3126, 208]], "atoms_Å": "Nb 0.000 0.000 0.000; C -3.704 -0.780 -0.136; C -2.577 -1.250 -1.029; O -1.363 -1.303 -0.326; H -4.650 -0.770 -0.682; H -3.811 -1.440 0.727; H -3.509 0.230 0.230; H -2.788 -2.256 -1.406; H -2.476 -0.586 -1.895; C 1.273 -3.388 2.100; C 0.250 -2.276 2.166; O 0.613 -1.214 1.343; H 2.256 -3.027 2.408; H 1.351 -3.773 1.081; H 0.986 -4.212 2.757; H 0.151 -1.919 3.199; H -0.734 -2.645 1.847; C -1.316 0.999 3.433; C -0.020 1.344 2.736; O -0.182 1.348 1.343; H -2.100 1.707 3.158; H -1.647 -0.003 3.152; H -1.190 1.027 4.518; H 0.763 0.630 3.016; H 0.318 2.342 3.036; C 3.726 0.108 0.165; C 2.865 -0.723 -0.758; O 1.612 -0.120 -0.974; H 3.869 1.110 -0.241; H 3.258 0.192 1.147; H 4.706 -0.358 0.292; H 3.346 -0.840 -1.734; H 2.715 -1.723 -0.335; C -1.218 3.308 -2.276; C -1.732 2.304 -1.270; O -0.868 1.216 -1.168; H -1.902 4.156 -2.349; H -0.237 3.679 -1.976; H -1.125 2.852 -3.263; H -2.729 1.952 -1.565; H -1.825 2.767 -0.279"}}, {"species": "Nb(OH)(OEt)4", "name": "tetraethoxo(hydroxo)niobium", "formula": "C8H21NbO5", "spin": "singlet", "starts_relaxed": {"by the learned potential": 48, "by DFT, until clearly higher": 2}, "in_PBE0-D3(BJ)": {"bonds_to_the_centre": [{"ligand": "OH", "count": 1, "distances_Å": {"Nb–O": 1.95}, "bond_order": 0.84, "relaxed_force_constant_N_per_m": 298, "ligand's_intrinsic_charge_e": -0.43}, {"ligand": "OEt", "count": 3, "distances_Å": {"Nb–O": 1.886}, "bond_order": 0.94, "relaxed_force_constant_N_per_m": 355, "ligand's_intrinsic_charge_e": -0.34}, {"ligand": "OEt", "count": 1, "distances_Å": {"Nb–O": 1.902}, "bond_order": 0.92, "relaxed_force_constant_N_per_m": 327, "ligand's_intrinsic_charge_e": -0.34}], "angles_degrees": {"O–Nb–O": [81, 86, 91, 93, 94, 96, 115, 121, 123, 167]}, "centre's_charge_e": {"intrinsic": 1.8, "Bader": 2.85}, "dipole_moment_D": 0.67, "highest_filled_level_eV": -7.71, "orbital_gap_eV": 6.88, "zero_point_energy_kJ_per_mol": 775.6, "entropy_at_298_K_J_per_mol_K": 627, "strongest_harmonic_infrared_bands_[cm⁻¹,km/mol]": [[571, 230], [1104, 215], [1136, 298], [1164, 399], [1176, 470]], "atoms_Å": "Nb 0.000 0.000 0.000; O -1.724 0.906 0.093; H -1.840 1.544 0.799; C 2.807 -0.767 -2.326; C 1.943 0.472 -2.299; O 1.425 0.708 -1.012; H 3.230 -0.914 -3.323; H 2.218 -1.650 -2.072; H 3.627 -0.681 -1.612; H 1.113 0.371 -3.007; H 2.525 1.353 -2.586; C -1.402 -3.381 1.017; C -0.067 -3.017 0.408; O 0.310 -1.708 0.754; H -1.367 -3.290 2.104; H -1.669 -4.409 0.764; H -2.186 -2.720 0.641; H -0.112 -3.105 -0.683; H 0.715 -3.693 0.769; C -0.249 0.630 3.879; C 0.000 1.592 2.738; O 0.425 0.930 1.596; H -0.567 1.170 4.773; H -1.026 -0.089 3.612; H 0.661 0.076 4.112; H 0.758 2.332 3.017; H -0.920 2.160 2.521; C -1.835 -0.331 -3.643; C -2.016 -0.865 -2.240; O -0.824 -0.797 -1.518; H -1.072 -0.897 -4.180; H -2.772 -0.403 -4.201; H -1.534 0.717 -3.615; H -2.348 -1.910 -2.273; H -2.778 -0.286 -1.706"}}, {"species": "C2H4", "name": "ethylene", "formula": "C2H4", "smiles": "C=C", "spin": "singlet"}], "run_times": ["search over shapes, conformers and spins, with the learned potential OrbMol-v2, 3 runs (6 to 41 atoms): 14 to 831 s each on 4 vCPUs (AMD EPYC).", "PBE0-D3(BJ) relaxations and vibrations, in the DFT code, 2 runs (35 to 41 atoms): 675 to 899 s each on 16 vCPUs (AMD EPYC).", "single points in four functionals, with PBE0's charges and bond orders, in the DFT code, 3 runs (35 to 41 atoms): 275 to 374 s each on 16 vCPUs (AMD EPYC).", "PBE0-D3(BJ) relaxations and vibrations, in the DFT code (6 atoms): 10 s on 4 vCPUs (AMD EPYC).", "single points in four functionals, with PBE0's charges and bond orders, in the DFT code (6 atoms): 17 s on 4 vCPUs (AMD EPYC).", "PBE0 single points without and with spin–orbit coupling, in the DFT code, 3 runs (35 to 41 atoms): 29 to 45 s each on 16 vCPUs (AMD EPYC).", "CCSD(T) in a triple-zeta basis, and MP2 in a quadruple-zeta one, in the DFT code, 3 runs (35 to 41 atoms): 75 to 179 s each on one H200.", "PBE0 single points without and with spin–orbit coupling, in the DFT code (6 atoms): 3 s on 4 vCPUs (AMD EPYC).", "CCSD(T) in a triple-zeta basis, and MP2 in a quadruple-zeta one, in the DFT code (6 atoms): 5 s on 4 vCPUs (AMD EPYC).", "search for the saddle point, with the learned potential OrbMol-v2 (41 atoms): 2,108 s on 4 vCPUs (AMD EPYC).", "PBE0-D3(BJ) saddle search and vibrations, in the DFT code (41 atoms): 1,846 s on 16 vCPUs (AMD EPYC)."]}